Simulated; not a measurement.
{"formula": "ZnMn3Nb2O9", "space_group": "P3c1", "property": "Bader charges", "method": {"name": "r²SCAN+U (U = 1.7 eV on Mn), with Bader's analysis of the density", "program": "our DFT code", "known_error": "In our tests on over 100 crystals, our DFT code's and VASP's mean charges of an element differed by 0.01 e in the median, and by about 0.3 e at most, in perchlorates, where our DFT code's match a calculation with all the electrons."}, "notes": ["Sites are numbered by element in the order of the structure's list, and are given only where an element's atoms differ by 0.05 e or more.", "A Bader charge is not an oxidation state: in a salt it's usually smaller, and in an alloy it also counts how the atoms share the space.", "Our own script averages the atoms' charges, and gives any maximum of the density on a bond between two like atoms of a non-metal or metalloid to those atoms.", "The remaining notes are on the crystal's structure and ground state.", "In our tests on oxides of divalent Mn or Ni, the gap in r²SCAN with a U was mostly too narrow, by up to 1.8 eV.", "r²SCAN+U can choose the wrong magnetic order, or give one to a crystal that really has none."], "values": {"mean_charges_e": {"Zn": 1.37, "Mn": 1.57, "Nb": 2.81, "O": -1.3}, "charges_of_unlike_sites_e": {"O1": -1.29, "O2": -1.28, "O3": -1.33}, "mean_basin_volumes_Å3": {"Zn": 9.5, "Mn": 9.9, "Nb": 9.3, "O": 12.8}}, "structure": {"cell": {"a": 5.281, "c": 14.339}, "sites": [["Zn", "2a", 0, 0, 0], ["Mn", "2a", 0, 0, 0.2178], ["Mn", "2b", "1/3", "2/3", 0.1849], ["Mn", "2b", "1/3", "2/3", 0.4019], ["Nb", "2c", "2/3", "1/3", 0.0611], ["Nb", "2c", "2/3", "1/3", 0.3452], ["O", "6d", 0.0035, 0.3605, 0.289], ["O", "6d", 0.329, 0.0225, 0.6167], ["O", "6d", 0.3786, 0.0575, 0.9533]], "relaxed_in": "r²SCAN+U (U = 1.7 eV on Mn)", "starting_structure": "a calculated one from the Materials Project"}, "ground_state": {"method": "r²SCAN+U", "program": "our DFT code", "energy_above_hull_meV_per_atom": 11, "magnetic_order": "ferrimagnetic"}, "run_times": {"this_property": ["Our DFT code, r²SCAN+U single point with Bader charges (30 atoms, 144 k-points, spin-polarised): 57 s on 16 vCPUs (AMD EPYC)."]}}